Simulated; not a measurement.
{"formula": "Ag2TeO4", "space_group": "C2/m", "property": "orbital make-up of the electronic states", "method": {"name": "r²SCAN, with Löwdin's projections of the states", "program": "our DFT code", "known_error": "In our tests on 61 crystals, our DFT code and VASP agreed within 0.05 eV on a centre and 1 point on a share nine times in ten, but another choice of orbitals often changes a share by 10 to 60% of itself, and typically moves a centre by 0.1 eV, or by 0.3 for an early metal's d and 0.7 for a metal's p."}, "notes": ["Our DFT code projects the states on free atoms' orbitals, made orthogonal by Löwdin's method, and our own script averages over energy, so counts and shares are approximate.", "A shell's centre is the mean energy of the middle 80% of its filled states, over all its element's atoms, and its marks are the means around their 10% and 90% points. Its count includes its share of the bonds, so a formally empty shell has one too.", "What a shell has below the lowest energy that is counted, as in the 2s bands of N, O and F, is left out, so its count can be short.", "Energies are from the Fermi level, and states are counted down to −12 eV, or −17 for Te 5s. A shell may have gaps between its marks, so its centre is a mean and needn't be a level. Weight in a distant band can pull a mark far out, and the centre too.", "Densities of states are of both spins, and are converged to about 5%, except beside narrow peaks and in dips. Those at the Fermi level are averaged over about 0.1 eV, so beside a steep edge they take in its tail.", "The rest of the states lies in shells that aren't named, such as most elements' outer s, or in no orbital, as between the atoms. Most metals' empty p shells aren't projected on, so their neighbours' counts and shares take in part of that weight.", "These states are calculated without spin–orbit coupling, which would split Te 5p.", "The remaining notes are on the crystal's structure and ground state.", "r²SCAN puts Cu's and Ag's filled d levels too high, so such a compound's gap is typically 0.8 to 1.5 eV too narrow, and can close."], "caution": "Some of these results are doubtful; see the notes after them.", "structure": {"cell": {"a": 12.601, "b": 3.087, "c": 5.212, "beta": 111.35}, "sites": [["Ag", "4i", 0.301, 0, 0.334], ["Te", "2a", 0, 0, 0], ["O", "4i", 0.1417, 0, 0.9636], ["O", "4i", 0.4508, 0, 0.7323]], "relaxed_in": "r²SCAN", "starting_structure": "a calculated one from the Alexandria database"}, "values": {"filled_shells": {"Ag 4d": {"electrons_per_atom": 9.8, "centre_eV": -2.42, "lower_mark_eV": -4.1, "upper_mark_eV": -0.9}, "Te 5s": {"electrons_per_atom": 0.8, "centre_eV": -10.88, "lower_mark_eV": -11.8, "upper_mark_eV": -7.6}, "Te 5p": {"electrons_per_atom": 1.3, "centre_eV": -6.75, "lower_mark_eV": -8.0, "upper_mark_eV": -3.7}, "O 2p": {"electrons_per_atom": 5.0, "centre_eV": -3.88, "lower_mark_eV": -7.4, "upper_mark_eV": -1.1}}, "states_at_the_fermi_level_per_eV_per_atom": 0.053, "mean_states_per_eV_per_atom_in_ranges_from_the_fermi_level": {"−1.5 to 0 eV": 0.68, "−0.3 to 0 eV": 0.5, "0 to 0.3 eV": 0.016, "0 to 1.5 eV": 0.042}, "shares_at_the_fermi_level_percent": {"Ag 4d": 50, "O 2p": 43, "Te 5s": 1, "the rest": 5}, "states_at_the_fermi_level_per_eV_per_atom_of_its_element": {"Ag 4d": 0.093, "Te 5s": 0.003, "Te 5p": 0.001, "O 2p": 0.04}}, "ground_state": {"method": "r²SCAN", "program": "our DFT code", "energy_above_hull_meV_per_atom": 44, "magnetic_order": "none"}, "notes_on_the_results": {"notes": ["Averaged over about 0.1 eV, the curve that gives the ranges' means has 0.149 at its own Fermi level, so the figures at the Fermi level depend much on how the states are smeared and sampled.", "Within 1.5 eV of the Fermi level the density of states, per eV and atom and averaged over about 0.1 eV, is highest (1.00) at −1.15 eV. Within 1.5 eV of the Fermi level it is lowest (0.016) at +0.20 eV.", "The remaining notes are on the crystal's structure and ground state.", "The crystal lies 44 meV per atom above another structure of this formula, one from the Materials Project in space group C2/c."]}, "run_times": {"this_property": ["Our DFT code, r²SCAN single point with density of states (7 atoms, 1,152 k-points, 6,776-point k-mesh for the density of states): 37 s on 16 vCPUs (AMD EPYC)."]}}